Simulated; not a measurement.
{"formula": "CaMg(CO3)2", "space_group": "R-3", "property": "the elastic constants, and the bulk, shear and Young's moduli", "method": {"name": "small strains, starting from the crystal as relaxed in r²SCAN+D3", "program": "our DFT code", "run_in": "r²SCAN+D3", "as_run": ["Our DFT code strained the relaxed crystal, in r²SCAN+D3."], "by_quantity": ["bulk modulus: r²SCAN+D3, Hill's mean"], "in_general": "The cell is strained slightly along each independent direction, its atoms are relaxed, and the elastic constants are read from the stresses, in the ground state's own method and magnetic order. The moduli are Hill's means for a dense polycrystal at 0 K. They say how a perfect crystal gives at first, and nothing of when it yields or breaks. Our DFT code, VASP or ABINIT gives the forces and stresses, and our own scripts fit the constants to them. Outside our DFT code they also relax the atoms, and they correct VASP's stress for its cutoff."}, "notes": ["Our DFT code strained the relaxed crystal, in r²SCAN+D3."], "structure": {"cell": {"a": 4.799, "c": 15.837}, "sites": [["Ca", "3a", 0, 0, 0], ["Mg", "3b", 0, 0, 0.5], ["C", "6c", 0, 0, 0.2427], ["O", "18f", 0.0344, 0.2831, 0.2438]], "relaxed_in": "r²SCAN+D3", "starting_structure": "a measured one from the Crystallography Open Database"}, "values": {"bulk_modulus_in_GPa": 102, "shear_modulus_in_GPa": 49, "Young's_modulus_in_GPa": 126}, "notes_on_the_results": {"notes": ["Elastic constants in GPa (atoms relaxed under strains of about 1%, x along a and y in the plane of a and b): C₁₁ = 218, C₁₂ = 74.0, C₁₃ = 64.8, C₃₃ = 119, C₄₄ = 43.8, C₁₄ = 22.2, C₁₅ = −14.5.", "A polycrystal, by Hill's mean: bulk modulus 102 GPa, shear modulus 48.7 GPa, Young's modulus 126 GPa, Poisson's ratio 0.29."]}, "run_times": {"this_calculation": ["Our DFT code, r²SCAN+D3 relaxation in a fixed cell for the elastic constants, 4 runs (10 atoms, 196 k-points): from 14 s (4 steps) to 59 s (5 steps) on 16 vCPUs (Intel Xeon), summing to 2.3 min."]}}